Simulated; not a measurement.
{"title": "A matched pair for the selective deposition of Mo: Mo(cht)(CO)₃, with no inhibitor, on Mo(110) and on AlN", "precursor": "Mo(cht)(CO)₃ [tricarbonyl(cycloheptatriene)molybdenum]", "co-reactant": "H₂ [hydrogen]", "series": ["Selective deposition: each precursor, with no inhibitor, on two surfaces. The first is bare Mo(110), and the second is AlN(0001), with NH₂ on three in four of the top Al atoms and NH₃ on the rest", "Selective deposition: Mo(cht)(CO)₃ [tricarbonyl(cycloheptatriene)molybdenum], with no inhibitor, on two surfaces. The first is bare Mo(110), and the second is each member in turn"], "method": "Plane-wave PAW DFT, on periodic slabs. Learned potentials quenched any glass and proposed the poses and paths, and r²SCAN+rVV10 refined the lowest, so it gives the structures, bond lengths and charges. The other functionals' energies are single points on those structures, with hybrids only where the slab has a gap. A lower pose or path may exist, and only a few sorts of first reaction were searched.", "known_errors": "Such calculations failed our test of whether they predict a measured selectivity. A kinetic rule, which we fixed beforehand, turned their energies into a call of growth on one surface, on the other, or with no selectivity. It was right for 22 of 50 published cases (44%), where always saying “no selectivity” is right for 25. Of the 25 selective cases it got 6 and had 3 backwards, and it called 9 of the other 25 selective. Where all the functionals agreed it was right for 19 of 38. On 24 further cases it got 11, as does that same guess. This tests the slabs, the energies and that rule together, and says nothing of any one energy's accuracy. The simpler comparisons of rates that are given here weren't tested themselves, and neither they nor the methods' agreement should be read as a forecast of whether or where a film grows. Each surface is one small, ideal patch, which is taken to stay as it is. A rate is that of the most reactive site that was found, however scarce, so a face with few such sites can seem as reactive as one with many. Steps, grain boundaries, dirt, later reactions, the precursor's decomposition in the gas and the growth of nuclei are left out, so a ratio of first steps' rates isn't a film's selectivity. This method's transition states missed our check against measurements: r²SCAN+rVV10 put 18 of 19, mostly of small molecules on silicon and metals, lower against the gas than experiments do, and was off by 0.38 eV on average (76% of their mean size, or 3.7 decades in a rate at 250 °C), and rev-vdW-DF2 by 0.30 eV (59%). A second check judged r²SCAN+rVV10's mean errors by pass marks that we fixed beforehand. Its measurements are mostly of small molecules, and its desorptions mostly of weakly bound ones, near 200 K. The 55 free-energy barriers to desorption from metals were 22% off, mostly too high, which passes, but is no better than guessing one value for all (rev-vdW-DF2 was 30% off, mostly too low, and misses). Without Au and Ag r²SCAN+rVV10's error is 32%, which would miss. The 31 on bare oxides and graphite were 18% off, which passes (rev-vdW-DF2 was 29% off, and misses). The 20 prefactors of desorption were 1.5 decades off, mostly too high, which only just passes, but is no better than guessing one value for all. The 16 free-energy barriers to a first reaction on metals were 26% off, mostly too low, which misses (rev-vdW-DF2 was 26% off, mostly too low, and misses). The 14 free-energy barriers to a layer's decomposition on metals were 51% off, mostly too high, which misses, and is no better than guessing one value for all (rev-vdW-DF2 was 50% off, and misses). The worst was four times too high, in a perfect layer that left its fragments no free site, and 3 more layers gave no value. The 10 chances that a precursor reacts at a collision were 4.2 decades off, too high in 8, which misses, and is no better than guessing one value for all (rev-vdW-DF2 was 4.0 decades off, too high in 8, and misses). About half of those references are our estimates from the dose that saturates a face, whereas the calculation is for its best site. The 12 chances that H₂ or CH₄ reacts at a collision with a metal were 1.6 decades off, too high in 12, which passes (rev-vdW-DF2 was 1.0 decades off, too high in 10, and passes). The 43 full layers' densities were 27% off, which misses. On metals the outcome was right for 42 of 43 molecules that react on heating, and 18 of 27 that leave whole, which misses. Another 5 of its slowest cases hadn't ended. No rate was checked for a precursor of Mo, Ru or Hf, on a native oxide, or for any precursor on a layer.", "definitions": "Energies are electronic ones, in eV, with no zero-point term. A binding energy, a top and a reaction energy count from the surface and the molecule apart, and are negative where they lie lower. A reaction's top is its highest saddle, or what stands in for one, and its products may lie higher still. Its barrier is that top above the whole molecule's bound state, as it's given. No barrier was searched between that state and the gas or a path's start, so the desorption barrier is taken as the binding's size. A reaction's values are those of the site where its path was followed, and its product may lie lower at another. A table of the fastest reaction's rates takes each method's own fastest at each temperature. A star marks what is bound to the surface, and ·H a molecule or ligand that has taken up a hydrogen.", "rates": {"about": "Rates are by transition-state theory, from each named method's energies on r²SCAN+rVV10's structures, with a value for each temperature. The spread is the range of the methods' logarithms. rev-vdW-DF2 and optB88-vdW are close kin, so their agreement shows little. Gases are ideal, with their translation, rigid rotation, symmetry number and spin. Calculated vibrations are r²SCAN+rVV10's harmonic ones, of the whole molecule and of the surface's light atoms that it engages. A small imaginary one counts as real, and any under 50 cm⁻¹ is raised to that. Estimated vibrations come from a rule of ours, which turns a gas's rigid motions into soft vibrations and is fitted to calculated ones, so their prefactors are only typical ones. On 919 calculated states, most of them outside that fit, it misses the free energy's thermal part by 12% on average (about 13-fold in a rate at 280 °C), and by far more with bulky ligands, so it's shifted to match a like calculated state where there is one. Every site is taken to cover 0.2 nm², to match the calculated one, to ignore its neighbours and to trap each molecule that strikes it while it's empty. Desorption follows from that by detailed balance. “At once” marks a constant over kT/h, about 10¹³ s⁻¹, where this theory fails and no spread is given. A reaction's rate is how fast an unreacted site is converted for good, if that were its only reaction. A product can fall back until its by-product leaves, or until a further step uses it up, which is assumed to take a second. Only the time that a site spends unreacted is counted, so a rate can exceed that step's. An H atom that splits off an arriving molecule on a metal is assumed not to return. The rate includes the wait for a molecule, so it can't exceed the collisions, and methods that all reach that limit may still differ on the barrier. Tunnelling, other conformers and a weakly bound molecule's free gliding are left out, so the spread isn't the whole error. These are single steps on an ideal face, and not rates of growth.", "celsius": [150, 250, 350], "pressures_Pa": {"precursor": 10, "co-reactant": 100}}, "surfaces": {"Mo(110)": {"is": "bare Mo(110)", "work_function_eV": {"r²SCAN+rVV10": 4.74}}, "AlN": {"is": "AlN(0001), with NH₂ on three in four of the top Al atoms and NH₃ on the rest", "note": "The slab is undoped, so the field of the crystal's spontaneous polarisation isn't screened by carriers. Its lowest empty level lies at its back, which narrows its gap and can take an adsorbate's electron.", "slab's_band_edges_from_the_vacuum_eV": {"r²SCAN+rVV10": {"highest_filled": -5.23, "lowest_empty": -2.34}, "HSE06-D3(BJ)": {"highest_filled": -5.87, "lowest_empty": -2.4}}}}, "precursor_on_the_clean_surfaces": {"Mo(110)": {"cell": "1.12 nm², 64 atoms before the gas, 3×3 k-points and 540 eV", "doubts": ["Some of these results are doubtful; see the notes after them."], "whole_molecule": {"held_by": "4 bonds between its Mo and the face's Mo, 10 bonds between its C and the face's Mo and 4 bonds between its O and the face's Mo", "shortest_distances_Å": {"its Mo to the face's Mo": 2.72, "its C to the face's Mo": 2.2, "its O to the face's Mo": 2.12}, "its_most_stretched_bond": "Mo–C, by 48%", "bader_charge_of_the_bound_molecule_e": -2.9, "binding_energy_eV": {"r²SCAN+rVV10": -5.95, "rev-vdW-DF2": -5.33, "optB88-vdW": -4.95, "spread": "1.00 eV (17%)"}, "vibrations": "calculated", "desorption": {"log10_prefactor_per_second_at_250_C": 20.7, "log10_rate_constant_per_second": {"r²SCAN+rVV10": [-52.1, -38.1, -28.7], "rev-vdW-DF2": [-44.7, -32.1, -23.7], "optB88-vdW": [-40.2, -28.5, -20.6], "spread": [11.9, 9.6, 8.1]}}}, "fastest_reaction_by_r²SCAN+rVV10_at_250_C": {"equation": "Mo(cht)(CO)₃ → Mo(cht)(CO)₂* + CO*", "doubts": ["Some of these results are doubtful; see the notes after them."], "sort": "scission of its Mo–CO bond", "lengths_at_its_top_Å": {"Mo–C, parting": 2.58}, "bader_charge_of_the_gas's_atoms_at_its_end_e": -3.26, "barrier_eV": {"r²SCAN+rVV10": 0.34, "rev-vdW-DF2": 0.39, "optB88-vdW": 0.3, "spread": "0.09 eV (26%)"}, "reaction_energy_eV": {"r²SCAN+rVV10": -6.26, "rev-vdW-DF2": -5.57, "optB88-vdW": -5.29, "spread": "0.97 eV (15%)"}, "vibrations": "calculated", "log10_prefactor_per_second_at_250_C": 12.4, "notes_on_the_results": {"doubts": ["By r²SCAN+rVV10 at 250 °C its product mostly falls back, so its rate rests on the assumed further step, and would be higher if that is quicker, as when its parts move apart on the metal or one of them desorbs.", "One of its bonds parts where no saddle was located, so its saddle is that of another stage.", "Its reaction energy is that of a lower form of the product, to which no way was calculated."]}}, "log10_rate_of_the_fastest_reaction_per_site_per_second": {"r²SCAN+rVV10": [2.4, 2.0, 1.6], "rev-vdW-DF2": [1.5, 1.2, 1.0], "optB88-vdW": [2.7, 2.2, 1.8], "spread": [1.2, 1.0, 0.8]}, "notes_on_the_results": {"doubts": ["The bound molecule has a bond far longer than in the gas (Mo–C, by 48%), so it's only loosely called whole. Its binding, and the barriers that count from it, are those of a molecule that has already opened or partly come apart."]}}, "AlN": {"cell": "1.00 nm², 144 atoms before the gas, 1×1 k-points and 540 eV", "doubts": ["The loss of its triene wasn't among the sorts that were searched, and might be faster than any that is given."], "whole_molecule": {"held_by": "no bond or hydrogen bond, going by distances", "shortest_distances_Å": {"its H to the face's H": 2.16}, "bader_charge_of_the_bound_molecule_e": -0.03, "binding_energy_eV": {"r²SCAN+rVV10": -0.72, "rev-vdW-DF2": -0.6, "optB88-vdW": -0.82, "HSE06-D3(BJ)": -0.74, "ωB97M-V": -0.76, "spread": "0.22 eV (31%)"}, "vibrations": "calculated", "desorption": {"log10_prefactor_per_second_at_250_C": 17.7, "log10_rate_constant_per_second": {"r²SCAN+rVV10": [10.4, 11.8, 12.8], "rev-vdW-DF2": [11.8, 13.0, "at once"], "optB88-vdW": [9.2, 10.9, 12.0], "HSE06-D3(BJ)": [10.2, 11.7, 12.6], "ωB97M-V": [9.9, 11.4, 12.4], "spread": [2.6, 2.1, null]}}}, "fastest_reaction_by_r²SCAN+rVV10_at_250_C": {"equation": "Mo(cht)(CO)₃ → Mo(cht)(CO)₂* + CO", "sort": "loss of its CO to the gas", "lengths_at_its_top_Å": {"Mo–C, parting": 2.76, "Mo–N, forming": 3.01}, "barrier_eV": {"r²SCAN+rVV10": 1.76, "rev-vdW-DF2": 1.78, "optB88-vdW": 1.7, "HSE06-D3(BJ)": 1.76, "ωB97M-V": 1.61, "spread": "0.17 eV (10%)"}, "reaction_energy_with_the_by_product_in_the_gas_eV": {"r²SCAN+rVV10": 0.81, "rev-vdW-DF2": 0.96, "optB88-vdW": 0.72, "HSE06-D3(BJ)": 0.69, "ωB97M-V": 0.41, "spread": "0.55 eV (68%)"}, "desorption_barrier_of_the_by_product_eV": {"r²SCAN+rVV10": 0.21, "rev-vdW-DF2": 0.19, "optB88-vdW": 0.27, "HSE06-D3(BJ)": 0.22, "ωB97M-V": 0.22, "spread": "0.08 eV (38%)"}, "vibrations": "calculated", "log10_prefactor_per_second_at_250_C": 12.8}, "log10_rate_of_the_fastest_reaction_per_site_per_second": {"r²SCAN+rVV10": [-14.1, -11.6, -9.9], "rev-vdW-DF2": [-15.9, -13.0, -11.1], "optB88-vdW": [-12.2, -10.1, -8.6], "HSE06-D3(BJ)": [-13.9, -11.4, -9.8], "ωB97M-V": [-11.8, -9.8, -8.4], "spread": [4.1, 3.2, 2.7]}, "other_reactions": [{"equation": "N–H* + Mo(cht)(CO)₃ → N–Mo(CO)₃(cht·H)*", "doubts": ["Some of these results are doubtful; see the notes after them."], "r²SCAN+rVV10": {"reaction_energy_eV": 1.17}, "notes_on_the_results": {"doubts": ["At 250 °C its product mostly falls back.", "Its reaction energy is that of a lower form of the product, to which no way was calculated."]}}]}}, "co_reactant_on_the_clean_surface": {"Mo(110)": {"cell": "1.12 nm², 64 atoms before the gas, 3×3 k-points and 510 eV", "whole_molecule": {"held_by": "2 bonds between its H and the face's Mo", "shortest_distances_Å": {"its H to the face's Mo": 1.88}, "its_most_stretched_bond": "H–H, by 17%", "bader_charge_of_the_bound_molecule_e": -0.17, "binding_energy_eV": {"r²SCAN+rVV10": -0.5, "rev-vdW-DF2": -0.4, "optB88-vdW": -0.35, "spread": "0.15 eV (30%)"}, "vibrations": "calculated", "desorption": {"log10_prefactor_per_second_at_250_C": 14.5, "log10_rate_constant_per_second": {"r²SCAN+rVV10": [9.2, 10.2, 10.9], "rev-vdW-DF2": [10.3, 11.1, 11.7], "optB88-vdW": [10.9, 11.6, 12.1], "spread": [1.7, 1.4, 1.2]}}}, "fastest_reaction_by_r²SCAN+rVV10_at_250_C": {"equation": "H₂ → H* + H*", "sort": "scission of its H–H bond", "lengths_at_its_top_Å": {"H–H, parting": 1.06}, "bader_charge_of_the_gas's_atoms_at_its_end_e": -0.98, "barrier_eV": {"r²SCAN+rVV10": 0.05, "rev-vdW-DF2": 0.07, "optB88-vdW": 0.08, "spread": "0.03 eV"}, "top_eV": {"r²SCAN+rVV10": -0.45, "rev-vdW-DF2": -0.34, "optB88-vdW": -0.27, "spread": "0.18 eV (40%)"}, "reaction_energy_eV": {"r²SCAN+rVV10": -1.62, "rev-vdW-DF2": -1.41, "optB88-vdW": -1.33, "spread": "0.29 eV (18%)"}, "vibrations": "calculated"}, "log10_rate_of_the_fastest_reaction_per_site_per_second": {"r²SCAN+rVV10": [6.3, 6.2, 6.2], "rev-vdW-DF2": [6.3, 6.2, 6.1], "optB88-vdW": [6.2, 6.2, 6.1], "spread": [0.1, 0.0, 0.1]}}}, "co_reactant_on_what_the_precursor_leaves_at_250_C": {"AlN": {"the_fragment": "It's the product of Mo(cht)(CO)₃ → Mo(cht)(CO)₂* + CO. The fragment is taken as given. By r²SCAN+rVV10 at 250 °C and 10 Pa it forms at 10^-11.6 s⁻¹ for each site. An atom that is called the face's may be the fragment's.", "cell": "1.00 nm², 164 atoms before the gas, 1×1 k-points and 540 eV", "whole_molecule": {"held_by": "no bond or hydrogen bond, going by distances", "shortest_distances_Å": {"its H to the face's O": 2.85}, "bader_charge_of_the_bound_molecule_e": 0.0, "binding_energy_eV": {"r²SCAN+rVV10": -0.08, "rev-vdW-DF2": -0.09, "optB88-vdW": -0.12, "HSE06-D3(BJ)": -0.1, "ωB97M-V": -0.1, "spread": "0.04 eV"}, "vibrations": "calculated", "desorption": {"log10_prefactor_per_second_at_250_C": 12.4, "log10_rate_constant_per_second": {"r²SCAN+rVV10": [12.4, 12.4, 12.4], "rev-vdW-DF2": [12.3, 12.4, 12.3], "optB88-vdW": [11.9, 12.0, 12.1], "HSE06-D3(BJ)": [12.2, 12.3, 12.3], "ωB97M-V": [12.2, 12.3, 12.3], "spread": [0.5, 0.4, 0.3]}}}, "fastest_reaction_by_r²SCAN+rVV10_at_250_C": {"equation": "Mo(cht)(CO)₂* + H₂ → Mo(cht)(CO)₂(H₂), which leaves the face", "doubts": ["Some of these results are doubtful; see the notes after them."], "sort": "displacement of the whole fragment from the face", "lengths_at_its_top_Å": {"Mo–N, parting": 3.39, "Mo–H, forming": 2.67}, "barrier_eV": {"r²SCAN+rVV10": 0.67, "rev-vdW-DF2": 0.65, "optB88-vdW": 0.67, "HSE06-D3(BJ)": 0.69, "ωB97M-V": 0.69, "spread": "0.04 eV (6%)"}, "top_eV": {"r²SCAN+rVV10": 0.58, "rev-vdW-DF2": 0.56, "optB88-vdW": 0.55, "HSE06-D3(BJ)": 0.59, "ωB97M-V": 0.59, "spread": "0.04 eV (7%)"}, "reaction_energy_with_the_by_product_in_the_gas_eV": {"r²SCAN+rVV10": 0.51, "rev-vdW-DF2": 0.38, "optB88-vdW": 0.65, "HSE06-D3(BJ)": 0.49, "ωB97M-V": 0.52, "spread": "0.27 eV (53%)"}, "vibrations": "calculated", "log10_prefactor_per_second_at_250_C": 11.5, "notes_on_the_results": {"doubts": ["Its saddle is DFT's version of a proposed path's top, and wasn't joined to the reactants and the product, so a higher one may lie on the way."]}}, "log10_rate_of_the_fastest_reaction_per_site_per_second": {"r²SCAN+rVV10": [-2.6, -1.1, -0.1], "rev-vdW-DF2": [-2.3, -0.9, 0.1], "optB88-vdW": [-2.2, -0.8, 0.2], "HSE06-D3(BJ)": [-2.6, -1.1, -0.1], "ωB97M-V": [-2.7, -1.2, -0.1], "spread": [0.5, 0.4, 0.3]}, "other_reactions": [{"equation": "Mo(cht)(CO)₂* + H₂ → MoH(CO)₂(cht·H)*, and then MoC₉H₁₀O₂ leaves to the gas", "doubts": ["Some of these results are doubtful; see the notes after them."], "r²SCAN+rVV10": {"top_eV": 0.58, "reaction_energy_with_the_by_product_in_the_gas_eV": 0.83}, "notes_on_the_results": {"doubts": ["Its saddle is DFT's version of a proposed path's top, and wasn't joined to the reactants and the product, so a higher one may lie on the way.", "Its by-product was taken away and the rest relaxed. A short scan of any bond that held it met nothing harder than the reaction itself, but no saddle was searched for, so the rate is an upper limit."]}}, {"equation": "Mo(cht)(CO)₂* + H₂ → Mo(cht)(CO)(H₂)* + CO", "r²SCAN+rVV10": {"top_eV": 1.95, "reaction_energy_with_the_by_product_in_the_gas_eV": 1.61}}]}}, "comparison": {"about": "These are calculated steps on ideal slabs, and no forecast of whether or where a film grows, even where the methods agree. A rule that we built on such steps called 22 of 50 published cases of selective deposition rightly (44%), where always saying “no selectivity” gets 25. What follows comes from the same states as the rates above. The precursor's uptake is how often an empty site gains it for at least a second. Where the bound molecule stays that long, every collision is assumed to count, less any that a calculated saddle before that state turns back. Otherwise it's the collisions times the chance of its likeliest reaction that leaves its central atom there. It has a range where a product can fall back or carry that atom off, or where the whole molecule, if it ignored its neighbours, would fill most sites but leaves within a second, as the further step that uses that state up takes a second or no time. Where r²SCAN+rVV10 has a by-product leave within that second, its calculated exit is the further step, and gives no range.", "log10_of_the_precursor's_uptake_on_Mo(110)_over_that_on_AlN": {"r²SCAN+rVV10": [18.3, 15.8, 14.0], "rev-vdW-DF2": [20.1, 17.2, 15.2], "optB88-vdW": [16.4, 14.2, 12.7], "spread": [3.7, 3.0, 2.5]}, "at_250_C": "By r²SCAN+rVV10, on Mo(110) the precursor binds by 5.9 eV and stays, and is assumed to be taken up at every collision, which is an upper limit, as any barrier on its way in is left out. On Mo(110) its bound state already has a bond far longer than in the gas, and so is partly reacted. On AlN the precursor is taken up by reacting (Mo(cht)(CO)₃ → Mo(cht)(CO)₂* + CO), at under 10^-10 s⁻¹. Its calculated uptake is at least tenfold faster on Mo(110) by all 3 methods."}, "run_times": {"about": "Measured hours of all the calculations that this pair draws on, most of which other records share. A card is a GPU.", "programs": ["dft", "dft", "PET-MAD-S 1.6.0", "simple-dftd3 1.7"], "r²SCAN+rVV10": {"core_hours": 1023.26}, "rev-vdW-DF2": {"core_hours": 30.86}, "optB88-vdW": {"core_hours": 34.04}, "HSE06-D3(BJ)": {"core_hours": 38.96, "card_hours": 0.01}, "ωB97M-V": {"core_hours": 118.58, "card_hours": 0.01}, "searches, and other runs": {"core_hours": 311.19, "card_hours": 0.23}}}